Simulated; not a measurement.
{"property": "binding of a point defect to a dislocation", "host": "AlSb", "host_structure": "zinc-blende", "dislocation": "90° Shockley partial", "burgers_vector": "1/6⟨112⟩, 2.52 Å long", "line": "⟨110⟩", "glide_plane": "{111}", "core": "Sb core", "form": "glide set, with the double-period reconstruction", "defect": "Ni in place of Al", "series": ["Substitutes for Al, and its vacancy, at the 90° Shockley partial (Sb core; double period) in AlSb, by defect", "Ni in place of Al at the dislocations of AlSb, by dislocation"], "definition": "The defect's energy in the perfect crystal less that at its best place found at the core, each over the same cell without it, so that a positive value means attraction. The defect is defined by the atoms added and removed, and may take any shape. The main value has the Fermi level 40% of the way up each method's own gap, which is about as near to the middle as the clean cores stay neutral in both r²SCAN and HSE06, and on each side the charge that HSE06 makes stable there, among those found. The cores' own bands keep their filling.", "cell": "A periodic cell of 576 atoms, 17.5 Å long along the line, has two straight dislocations of opposite sign, joined by a ribbon of intrinsic stacking fault. Each lies 21 Å from the nearest other, and the cell was strained to cancel its mean stress, except along the line. The two cores are chemically unlike, and can carry opposite charges, which shifts each one's electrostatic potential. One dislocation takes the defect.", "method": "Plane-wave PAW DFT in our DFT code, at 0 K, with no vibrations or spin–orbit coupling. Every run has a cutoff of 330 eV (the middle of its fade, and below the program's default for many elements), with our DFT code's larger frozen core for Sb, and Gaussian smearing of 0.01 eV. r²SCAN relaxed the structures, at its own lattice. The values in HSE06 and a dielectric-dependent r²SCAN hybrid (9.7% exact exchange, which is 1/ε∞ in r²SCAN) are single points on those. Each supercell's energy follows our DFT code's search for lower electronic states, magnetic ones included. The reference is a perfect supercell of 576 atoms with the same length along the line. Forces are under 0.02 eV/Å, at the k-point (¼, ¼, ¼). Charged cells have Kumagai and Oba's correction, with r²SCAN's static permittivity (a mean of 11.6), and the two cells are aligned by the potential at the atoms farthest from the cores. A charge counts only where our own test finds its carriers bound to the defect, and not spread through the cell or along a core. A carrier that only a hybrid's own relaxation would trap is missed.", "search": "At the core the learned potential PET-OMat made 65 relaxations, from unlike sites and from random leaps. At each charge of the main search another learned potential relaxed 45 starts. DFT relaxed 15 structures: the lowest of those and some sites picked for their strain or bonding, and at other charges its own lowest and some with a bond opened. The perfect crystal was searched likewise, with 7 in DFT. At the charge −1 at the core, HSE06 was also run on a structure of higher spin (4 Sb at 2.54–2.61 Å, 0.9 Å from the core's middle), which in r²SCAN has 2 μB and lies 0.08 eV above the best. Each hybrid that ran at that charge takes the lower of the two, which in HSE06 is that structure.", "known_errors": "This kind of calculation missed its small check against measurements. In Si, r²SCAN binds neutral O 44% and neutral B 90% more strongly than measured, and neutral Au 53% more weakly, though measurements average over sites. A weaker check of sites, mostly against images of nitride alloys, passed with 9 of 10: in eight cases in GaN, AlN and diamond (four from one experiment) r²SCAN puts the solute on the observed side of the core, as its size alone would, and in GaN it picks the dislocation that gathers more Al, but not the one that gathers more Mg. Binding energies in other hosts, and the charge levels, are unchecked. In 15 repeats, a cell with 1.8 times the atoms changed r²SCAN's binding by 0.025 eV (3%) on average, and by up to 0.08 eV (20%) for a charged dopant in GaAs. In 5, a longer line changed it by 0.016 eV (1%) on average. In 29 random cases, two searches from different seeds, one twice as wide and neither with exchanges of atoms, gave main values within 0.05 eV in 25. For a vacancy and an interstitial in SiC they differed by 0.6 and 0.7 eV (19 and 66%). In 6 cases the energy at some charge differed by over 0.1 eV, so the other charges and the levels are less sure. On 67 bindings in 14 semiconductors, r²SCAN in VASP differed by 0.024 eV (2%) on average, and at most by 0.18 eV (43%), for Cu in InP. That leaves out five in which VASP ended in another spin state, and those in which it gave no value. In 58 tests of r²SCAN, PBEsol and RPBE on small cells, these settings gave forces within 0.5% of those at 600 eV with the default cores.", "doubts": ["A charged defect's binding here includes the electrostatic potential of a charged line, which depends on the distance to the other core, and in a real crystal on its screening."], "charge": {"at_the_core": -2, "in_the_perfect_crystal": -1}, "binding_energy_eV": {"r²SCAN": 0.97, "HSE06": 0.85, "dielectric-dependent r²SCAN hybrid": 0.8}, "agreement": "All find attraction. They span 0.17 eV, or 19% of their mean size.", "by_charge": {"+1": {"r²SCAN at the core": "changes the other dislocation's bonds, probably by passing carriers to it", "r²SCAN in the perfect crystal": "2 Al + 3 Sb at 2.42–2.59 Å, 2.0 μB, and metastable, as freeing carriers to a band gains 1.71 eV"}, "0": {"r²SCAN at the core": "leaves holes in a band", "r²SCAN in the perfect crystal": "4 Sb at 2.54–2.55 Å, 3.0 μB"}, "−1": {"r²SCAN at the core": "4 Sb at 2.44–2.53 Å, 0.0 μB", "r²SCAN in the perfect crystal": "4 Sb at 2.55–2.57 Å, 2.0 μB", "binding_eV": {"r²SCAN": 0.89, "HSE06": 0.82}}, "−2": {"r²SCAN at the core": "4 Sb at 2.46–2.55 Å, 1.0 μB", "r²SCAN in the perfect crystal": "4 Sb at 2.51–2.55 Å, 1.0 μB", "binding_eV": {"r²SCAN": 1.46, "HSE06": 1.3}}, "−3": {"r²SCAN at the core": "4 Sb at 2.41–2.54 Å, 0.0 μB, but not stable while the clean core is neutral, so the core itself may hold these carriers", "r²SCAN in the perfect crystal": "not calculated"}}, "charge_levels": {"about": "Transitions between the charges that count, in eV above the perfect crystal's valence edge, so with no shallow, hydrogen-like ones. HSE06 has only the charges that r²SCAN makes stable, or nearly so, in or near its gap, at the core or in the crystal. The core's are given only within the window in which the clean core stays neutral, as judged by the clean array's bands and by opening a bond to trap two carriers. Here it's narrowed by a deeper trap, which separate runs found by relaxing a guest's charged form without the guest.", "r²SCAN": {"crystal's_gap": 1.52, "in_the_perfect_crystal": {"0/−1": 0.33, "−1/−2": 1.11}, "window": [0.31, 0.63], "at_the_core": {"−1/−2": 0.53}, "binding_eV_with_the_Fermi_level_at_the_window's_ends": [0.86, 0.99]}, "HSE06": {"crystal's_gap": 1.79, "in_the_perfect_crystal": {"0/−1": 0.13, "−1/−2": 1.17}, "window": [0.31, 0.85], "at_the_core": {"−1/−2": 0.69}, "binding_eV_with_the_Fermi_level_at_the_window's_ends": [0.82, 0.98]}}, "structures_in_r²SCAN": {"about": "Of the main states. Atoms are given in Å from the guest, with z along the line, and at the core y normal to {111}. The crystal's nearest neighbours are 2.68 Å apart. A Löwdin charge depends on its basis, and suits only a comparison of the two places.", "clean_core": {"period_ang": 8.74, "in_8.74_ang_of_line": {"rings_of_3_4_5_or_7_atoms": {"5": 4, "7": 8}, "atoms_without_their_four_usual_neighbours": {"Sb bonded to 3 Al and 1 Sb": 4}}, "shortest_and_longest_bonds_ang": {"Al–Sb": [2.61, 2.79], "Sb–Sb": [2.9, 2.9]}, "least_and_greatest_bond_angle_deg": [95, 133]}, "at_the_core": {"ang_from_the_core's_middle": 1.3, "side": "level with its middle", "clean_site's_Voronoi_volume_percent_over_the_crystal's": 2.0, "clean_site's_neighbours": {"Sb": 4}, "electron's_potential_energy_at_the_clean_site_over_the_far_atoms'_eV": -0.51, "nearest_atoms": "4 Sb at 2.46–2.55 Å", "ang_off_its_site": 0.09, "host_atoms_that_moved_over_0.3_bonds": 0, "Lowdin_charge_e": 0.52, "moment_added_to_the_cell_muB": 1.0, "guest's_Hirshfeld_moment_muB": 0.65, "charge_correction_eV": 0.23, "atoms": ["Ni 0.00 0.00 0.00", "Sb -1.32 -1.09 -1.77", "Sb -0.25 -1.04 2.28", "Sb 2.23 -1.10 -0.50", "Sb -0.90 2.37 -0.28", "Al 1.61 3.38 -0.40", "Al 3.54 -0.15 1.60", "Al -0.80 -3.68 1.95", "Al 3.32 -0.13 -2.68", "Sb 3.01 2.51 1.75", "Sb -4.09 -1.16 -0.66", "Al -2.23 3.41 1.80", "Al -0.99 -3.72 -2.37", "Sb 2.30 -1.19 3.72", "Al -1.72 -0.10 -4.27", "Al 2.69 -3.72 -0.42", "Al -1.66 -0.14 4.33", "Sb 2.98 2.54 -2.60", "Al -2.23 3.39 -2.42", "Sb 0.27 -4.72 -0.27"]}, "in_the_perfect_crystal": {"nearest_atoms": "4 Sb at 2.55–2.57 Å", "ang_off_its_site": 0.12, "host_atoms_that_moved_over_0.3_bonds": 0, "Lowdin_charge_e": 0.71, "moment_added_to_the_cell_muB": 2.0, "guest's_Hirshfeld_moment_muB": 1.24, "charge_correction_eV": 0.06, "atoms": ["Ni 0.00 0.00 0.00", "Sb 1.21 -0.87 2.06", "Sb -0.08 2.55 -0.16", "Sb -2.43 -0.79 -0.16", "Sb 1.11 -0.79 -2.18", "Al -0.01 0.00 4.25", "Al 3.72 0.00 2.11", "Al -1.28 3.55 2.01", "Al -3.78 0.01 2.01", "Al 1.23 -3.52 2.11", "Al 2.40 3.55 -0.11", "Al -2.55 -3.46 -0.11", "Al 3.66 0.01 -2.27", "Al 1.20 -3.46 -2.27", "Al -0.04 0.02 -4.44", "Al -3.81 0.02 -2.27", "Al -1.30 3.58 -2.28"]}}, "run_times": ["r²SCAN relaxation of the host alone in the dipole's cell, with a search for lower electronic states, in our DFT code (576 atoms): 659 s on 32 vCPUs (AMD EPYC).", "a search of a defect's sites and shapes, with the learned potential PET-OMat, 2 runs (576 atoms): 188 to 198 s each on 16 vCPUs (AMD EPYC, AMD EPYC 9755).", "r²SCAN relaxation of the defect in the dipole's cell, with a search for lower electronic states, in our DFT code, 15 runs (576 atoms): 72 to 230 s each on one H100.", "relaxations with a learned potential, and not DFT, 9 runs (576 atoms): 3 to 10 s each on one shared H100.", "HSE06 single point of the defect in the dipole's cell, with a search for lower electronic states, in our DFT code, 4 runs (576 atoms): 202 to 485 s each on one H100.", "HSE06 single point of the host alone in the dipole's cell, with a search for lower electronic states, in our DFT code (576 atoms): 63 s on one H100.", "r²SCAN relaxation of carriers that the clean core traps, in the dipole's cell, with a search for lower electronic states, in our DFT code, 2 runs (576 atoms): 58 to 95 s each on one H100.", "HSE06 single point of carriers that the clean core traps, in the dipole's cell, with a search for lower electronic states, in our DFT code (576 atoms): 68 s on one H100.", "dielectric-dependent r²SCAN hybrid single point of the defect in the dipole's cell, with a search for lower electronic states, in our DFT code (576 atoms): 181 s on one H100.", "dielectric-dependent r²SCAN hybrid single point of the host alone in the dipole's cell, with a search for lower electronic states, in our DFT code (576 atoms): 90 s on one H100.", "r²SCAN relaxation of the host alone in the perfect supercell, with a search for lower electronic states, in our DFT code (576 atoms): 31 s on one H100.", "r²SCAN relaxation of the defect in the perfect supercell, with a search for lower electronic states, in our DFT code, 7 runs (576 atoms): 82 to 132 s each on one H100.", "HSE06 single point of the defect in the perfect supercell, with a search for lower electronic states, in our DFT code, 3 runs (576 atoms): 242 to 289 s each on one H100.", "HSE06 single point of the host alone in the perfect supercell, with a search for lower electronic states, in our DFT code (576 atoms): 67 s on one H100.", "dielectric-dependent r²SCAN hybrid single point of the defect in the perfect supercell, with a search for lower electronic states, in our DFT code (576 atoms): 219 s on one H100.", "dielectric-dependent r²SCAN hybrid single point of the host alone in the perfect supercell, with a search for lower electronic states, in our DFT code (576 atoms): 93 s on one H100."]}